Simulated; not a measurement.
{"formula": "BaS4O13", "space_group": "C2/c", "property": "band gap under pressure", "method": {"name": "r²SCAN, from cells of slightly less and more volume with the shape and atoms relaxed, at 0 K", "program": "dft", "known_error": "In our tests of r²SCAN on nine mostly stiff crystals without moments, the gap's dE/d ln V was on average 1.0 eV from the measured one and its dE/dP 7 meV per GPa, though a soft crystal's error per GPa can be many times that."}, "notes": ["The remaining notes are on the crystal's structure and ground state.", "The gap in r²SCAN is typically 20 to 30% too narrow, by our tests."], "values": {"gap_slope_with_pressure_meV_per_GPa": 65.6, "gap_slope_with_log_volume_eV": -1.3, "least_direct_gap_slope_with_log_volume_eV": -1.33, "hydrostatic_bulk_modulus_GPa": 19.8}, "structure": {"cell": {"a": 9.312, "b": 11.847, "c": 9.63, "beta": 98.3}, "sites": [["Ba", "4e", 0, 0.1968, 0.25], ["S", "8f", 0.0964, 0.3274, 0.8821], ["S", "8f", 0.243, 0.0446, 0.5755], ["O", "4e", 0, 0.6092, 0.25], ["O", "8f", 0.0024, 0.2603, 0.9527], ["O", "8f", 0.1292, 0.0152, 0.1293], ["O", "8f", 0.1399, 0.4313, 0.9713], ["O", "8f", 0.157, 0.3938, 0.3257], ["O", "8f", 0.2097, 0.0919, 0.4377], ["O", "8f", 0.2152, 0.2743, 0.8302]], "relaxed_in": "r²SCAN", "starting_structure": "a calculated one from the Materials Project"}, "ground_state": {"method": "r²SCAN", "program": "dft", "energy_above_hull_meV_per_atom": 0, "band_gap_eV": 5.73, "magnetic_order": "none"}, "notes_on_the_results": {"notes": ["With 2% less and more volume (steps of 0.02 in ln V), and the shape and atoms relaxed, the pressure changes by +0.44 and −0.36 GPa, which is a bulk modulus of 19.8 GPa. Each 1% of volume changes a by 0.44%, b by 0.51% and c by 0.10%, and the angles too.", "The r²SCAN gap changes by +30 meV when squeezed and by −22 meV when stretched, so dE/d ln V is −1.30 eV and dE/dP is 65.6 meV per GPa.", "The least direct gap changes by +30 meV when squeezed and by −23 meV when stretched, so its dE/d ln V is −1.33 eV and its dE/dP is 66.8 meV per GPa."]}, "run_times": {"this_property": ["r²SCAN relaxation in a fixed cell, 9 runs (36 atoms, 75 k-points): from 31 s (5 steps) to 63 s (10 steps) on 16 vCPUs (AMD EPYC), summing to 6.7 min.", "r²SCAN single point with band energies, 3 runs (36 atoms, 18 k-points): from 14 s (bands at 33 k-points) to 17 s (bands at 52 k-points) on 16 vCPUs (AMD EPYC), summing to 47 s.", "Together these used 2.0 vCPU-hours."]}}